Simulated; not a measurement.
{"formula": "KAg2SbS4", "space_group": "I-42m", "property": "a calculation that gave no result", "of": "the paramagnet's gap, local moments and mass enhancement, from its d electrons' repulsion", "method": {"name": "DFT+DMFT, starting from the crystal as relaxed in r²SCAN+rVV10", "program": "Quantum ESPRESSO 7.5", "settings": {"double_counting": "fixed", "bands": "pbesol", "kelvin": 600, "anion_u": true}, "in_general": "Dynamical mean-field theory solves open d shells' density–density repulsion by quantum Monte Carlo, without magnetic order, spin–orbit coupling or correlations between atoms. It starts from DFT, with a fixed U lowering anions' p levels. U is from linear response (±0.5 eV), and J 70% of the atom's. Gaps are mostly within 1 eV of measurement (Fe₂O₃'s is nearly doubled), γ within about threefold. Some Mott insulators stay metallic. This calculation starts from PBEsol's bands. In our tests its gaps on r²SCAN's and PBEsol's bands differed by up to about 0.8 eV, either way. On r²SCAN's its γ was lower in 9 of 10 metals, typically by 15%, and so further below measurement in 8. On r²SCAN's bands over a third of the high-spin oxides of Mn, Fe and Co didn't settle, and so got no values. On PBEsol's, the fluoride MnF₂'s gap is 2 to 4 eV too narrow. Quantum ESPRESSO gives the bands and U. TRIQS gives the orbitals and lattice sums, and w2dynamics the Monte Carlo, which TRIQS repeats. Our own scripts run the loop, fit the self-energy, and derive gaps, masses and γ."}, "notes": ["Its times may leave out other runs that it had begun."], "structure": {"cell": {"a": 6.865, "c": 8.349}, "sites": [["K", "2a", 0, 0, 0], ["Ag", "4d", 0, 0.5, 0.25], ["Sb", "2b", 0, 0, 0.5], ["S", "8i", 0.1996, 0.1996, 0.3409]], "relaxed_in": "r²SCAN+rVV10", "starting_structure": "a measured one from the Crystallography Open Database"}, "notes_on_the_results": {"notes": ["In PBEsol without spin, the d shell of Ag has under 0.25 states in the nearest 1.5 eV of the filled bands or of the empty ones. That is this method's cut-off, so it finds no open shell to correlate."]}, "run_times": {"this_calculation": ["Quantum ESPRESSO, PBEsol ground state with its orbital projections (8 atoms): 17 s on 16 vCPUs (Intel Xeon)."]}}